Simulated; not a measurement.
{"property": "XPS core-level shifts at a defect", "host": "zinc-blende InP", "formula": "InP", "space_group": "F-43m", "defect": "Sn on a site of In next to a vacancy of P", "symbol": "Sn_In–v_P(+2)", "charge": 2, "series": ["Core-level shifts of Sn in zinc-blende InP", "Core-level shifts of the host's atoms around a guest on a site of In next to a vacancy of P in zinc-blende InP"], "method": "Every value is calculated by DFT, and not measured, in the plane-wave PAW program VASP 6.6.1. The cell has 216 sites, on a lattice from r²SCAN in our DFT code, with one mean-value k-point, a cutoff of 320 eV and the PAW files In, P_GW and Sn_d. The In that gets a hole has In_d instead, whose d shell is in the valence, both with the hole and without, but not in the relaxation or the table of atoms. The start is the lowest state of this charge in an earlier search of many sites, shapes and spins, in r²SCAN and HSE06. Its relaxation is in the meta-GGA r²SCAN, as a closed shell. That state's bonds, charges and core levels are used to choose at most three atoms, within 5.5 Å of the defect. On that structure, r²SCAN, the screened hybrid HSE06 and the GGA PBEsol give each one's binding energy as the difference of two total energies (ΔSCF), without and with a whole core hole. Its electron leaves the cell, the valence electrons relax, and the atoms and the other core electrons are held. The hole has no spin, and there is no spin–orbit coupling. Such an energy holds a constant of the PAW file, so only its shift is given, from a reference in the same supercell. Our own code aligns each cell with the perfect one by its far atoms' core levels, and takes out the potential of a charged defect's images, as Kumagai and Oba's point charges (Phys. Rev. B 89, 195205) in the crystal's calculated static permittivity. Bader charges are from critic2, with the smooth valence density summed in the whole density's basins, so they can differ from all-electron ones. The warm-ups start from neutral atoms' density, which in a charged cell draws a harmless warning from VASP's mixer (BRMIX).", "definitions": "A positive shift is to a higher binding energy. It's that between two peaks of one sample, with one Fermi level, in the limit of few defects. A defect that moves the Fermi level also moves all the peaks together, which isn't counted. A charged defect's own potential is counted, with no screening by free carriers or by a nearby defect of the other sign. The initial-state part is from the Kohn–Sham core level in the ground state, and the screening part is the rest, which is negative where the electrons screen the hole better than at the reference. The final state is the one that an SCF with a closed shell reached, and there are no satellites, widths or intensities. Few atoms lie beside a dilute defect, so a shift doesn't show that its peak could be seen. A small v is a vacancy.", "lab_check": "This method missed its lab check, whose mark was a mean miss of 25%. On 36 shifts of a host's atom with one or two known bonds changed, r²SCAN's mean miss was 0.63 eV, or 56% of the measured shifts' mean size (59% in HSE06 and 52% in PBEsol). Of the 34 that were measured at 0.3 eV or more, it gave 33 the right sign and 1 almost no shift, but it gave the smaller shift of Si–H in silicon the wrong sign. All are lines of O, C, Si, Ge or As, so no metal's line was checked, and none was measured at a lone defect in a bulk crystal. They are of the same bond at a surface, at an interface or in a film, where its strain, screening and charge differ. Our shift was too large in 13 of the 14 where our defect was charged (mostly O–H), and too small in 15 of the 22 where it was neutral. On 6 shifts between two forms of a guest, mostly in heavily doped or implanted samples, r²SCAN's mean miss was 2.55 eV (89%), with every sign right. Most of that miss is from two shifts in SiO₂ between forms of opposite charge, which it made about 2.5 times too large.", "known_error": "In our tests in r²SCAN, a cell about twice as large moved 35 shifts at 16 charged defects by a mean 0.02 eV (1.5% of their mean size) and at most 0.08, and 12 shifts at 6 neutral ones by a mean 0.04 eV (6%) and at most 0.15, at a deep defect in silicon. A cutoff of 600 eV with harder PAW files for the light elements moved 20 shifts by a mean 0.01 eV (0.7%). Like atoms' core levels in the perfect cells differ by up to 0.04 eV, and mostly by under 0.01, so a shift of under 0.1 eV means little. Searching 61 defects again, with three times the random moves, found a lower state at 7 of their 183 stable charges (4%).", "notes": ["With one k-point, atoms that should be alike beside a deep defect in silicon can differ in their places and shifts, and the most shifted of them is the one given. This host's narrow gap probably gives it the same error.", "In our tests on a few gas molecules, the frozen core of this PAW file for P made P 2p shifts about 8% larger than all-electron ΔSCF's in PySCF."], "lines": [{"line": "Sn 3d", "atom": "Sn1", "which": "the defect's own Sn", "neighbours_in_r²SCAN": "3 P at 2.60 to 2.61 Å", "Bader_charge_in_r²SCAN_e": 0.57, "against": "the line of Sn_In(+1) in the same crystal", "shift_eV": {"r²SCAN": -0.5, "HSE06": -0.5, "PBEsol": -0.43}, "agreement_between_methods": "The three methods agree on the sign. They span 0.07 eV, or 15% of their mean size.", "parts_in_r²SCAN_eV": {"initial_state": -0.45, "screening": -0.05}, "alignment_and_images_included_in_r²SCAN_eV": 0.13, "reference_sites_in_r²SCAN": [{"neighbours": "4 P at 2.53 Å", "Bader_charge_e": 1.01}]}, {"line": "P 2p", "atom": "P4", "which": "the P whose bonds the defect changes most, or one of several such, which is on or near a site of its own, 2.6 Å from the nearest part of the defect", "neighbours_in_r²SCAN": "3 In at 2.57 to 2.59 Å and 1 Sn at 2.61 Å", "Bader_charge_in_r²SCAN_e": -0.83, "against": "the line of P in the perfect crystal", "shift_eV": {"r²SCAN": 0.48, "HSE06": 0.48, "PBEsol": 0.46}, "agreement_between_methods": "The three methods agree on the sign. They span 0.02 eV, or 4% of their mean size.", "parts_in_r²SCAN_eV": {"initial_state": 0.55, "screening": -0.07}, "alignment_and_images_included_in_r²SCAN_eV": 0.31, "reference_sites_in_r²SCAN": [{"neighbours": "4 In at 2.56 Å", "Bader_charge_e": -0.82}]}, {"line": "In 3d", "atom": "In7", "which": "the In whose bonds the defect changes most, or one of several such, which is on or near a site of its own, 2.9 Å from the nearest part of the defect", "neighbours_in_r²SCAN": "3 P at 2.50 to 2.51 Å", "Bader_charge_in_r²SCAN_e": 0.76, "against": "the line of In in the perfect crystal", "shift_eV": {"r²SCAN": 0.94, "HSE06": 1.02, "PBEsol": 0.85}, "agreement_between_methods": "The three methods agree on the sign. They span 0.17 eV, or 18% of their mean size.", "parts_in_r²SCAN_eV": {"initial_state": 1.02, "screening": -0.08}, "alignment_and_images_included_in_r²SCAN_eV": 0.31, "reference_sites_in_r²SCAN": [{"neighbours": "4 P at 2.56 Å", "Bader_charge_e": 0.82}]}], "structure_in_r²SCAN": {"shape": "One Sn lies 0.48 Å from a 4-fold site of In, with 3 P at 2.60 to 2.61 Å. A 4-fold site of P is empty, 2.08 Å from the Sn.", "largest_force_eV_per_Å": 0.03, "triplet_above_the_closed_shell_at_this_structure_and_k_point_eV": 1.37, "nearest_and_most_shifted_atoms": {"columns": "atom, x, y and z (Å from the defect's middle), Bader charge (e), and initial-state shift (eV; In 3d, P 2p and Sn 3d) from its own site in the perfect crystal, or for one of the defect's own atoms from its reference. The initial-state shifts of In are rough here, with the d shell frozen, which has moved them by up to 0.6 eV, or more than their size", "rows": ["Sn1 0.598 0.602 -0.602 +0.57 -0.45", "P2 -0.509 2.269 -2.269 -0.83 +0.53", "P3 2.268 2.267 0.512 -0.83 +0.55", "P4 2.268 -0.512 -2.267 -0.83 +0.55", "In5 -2.269 1.108 2.270 +0.75 +1.07", "In6 -2.271 -2.272 -1.109 +0.75 +1.07", "In7 1.125 -2.293 2.293 +0.76 +1.10", "In8 -2.026 3.829 -0.908 +0.83 +0.40", "In9 -2.026 0.908 -3.829 +0.83 +0.40", "P10 -3.548 -0.634 3.553 -0.80 +0.63", "P11 -3.548 -3.553 0.634 -0.80 +0.63", "In12 0.909 3.830 2.027 +0.83 +0.40", "In13 0.909 -2.027 -3.830 +0.83 +0.40", "In14 3.831 0.907 2.026 +0.83 +0.41", "In15 3.831 -2.026 -0.907 +0.83 +0.41", "P16 -0.631 -3.561 3.561 -0.81 +0.62", "P17 -0.549 2.377 3.571 -0.80 +0.59", "P18 -0.549 -3.572 -2.377 -0.80 +0.59"]}, "references": {"Sn_In(+1)": "One Sn lies on a 4-fold site of In, with 4 P at 2.53 Å."}, "primitive_cell_Å": ["2.9534 -2.9534 0.0000", "-2.9534 0.0000 -2.9533", "2.9534 2.9534 0.0000"], "supercell_matrix": [[-3, -6, -3], [-3, 0, 3], [-3, 0, -3]], "nearest_image_Å": 17.7}, "run_times": ["r²SCAN relaxation in VASP, with core levels and a triplet's single point, 2 runs (215 to 216 atoms): 741 to 2,684 s each on 16 vCPUs (AMD EPYC).", "r²SCAN relaxation of the perfect cell in VASP, with core levels (216 atoms): 286 s on 16 vCPUs (Intel Xeon).", "r²SCAN single point in VASP, and its Bader charges in critic2, 3 runs (215 to 216 atoms): 446 to 516 s each on 16 vCPUs (AMD EPYC, Intel Xeon).", "r²SCAN single points without a core hole and with each, in VASP, from a semilocal warm-up, 5 runs (215 to 216 atoms): 763 to 2,160 s each on 16 vCPUs (AMD EPYC).", "HSE06 single point without a core hole, in VASP, from a semilocal warm-up, 5 runs (215 to 216 atoms): 1,740 to 2,700 s each on 16 vCPUs (AMD EPYC, Intel Xeon).", "HSE06 single point with a core hole, in VASP, from a semilocal warm-up, 6 runs (215 to 216 atoms): 1,863 to 2,955 s each on 16 vCPUs (AMD EPYC).", "PBEsol single points without a core hole and with each, in VASP, from a semilocal warm-up, 5 runs (215 to 216 atoms): 291 to 674 s each on 16 vCPUs (AMD EPYC).", "PBEsol single point without a core hole, in VASP, from a semilocal warm-up (216 atoms): 126 s on 16 vCPUs (Intel Xeon)."]}